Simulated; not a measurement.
{"formula": "Li2CaGeO4", "space_group": "I-42m", "property": "surface energy and band edges", "of": {"face": "(1 0 0)", "termination": "2 O, with Li2CaGe at 1.04 Å beneath it as cut"}, "method": {"name": "r²SCAN on a slab, with HSE06 for the band edges that are marked so", "program": "dft", "known_error": "In our tests on ten faces, ionisation energies were on average 0.4 eV off in HSE06 and 0.8 in r²SCAN, and up to 1.1 and 1.7 too low (MgO), and seven faces' affinities 0.3 and 0.4 eV off on average, and up to 0.9 and 1.2; the surface energy is untested."}, "notes": ["The band edges are the crystal's own, and leave out the face's states in the gap.", "The cut breaks 11.9 Ca–O (2.37 Å) and 11.9 Li–O (1.96 Å) bonds per nm², for the two new faces together.", "The slab is bare and stoichiometric. A learned potential (PET-OMat) chose its cut and starting positions, from which r²SCAN relaxed it, with its middle held. A reconstruction may have been missed.", "The remaining notes are on the crystal's structure and ground state.", "The gap in r²SCAN is typically 20 to 30% too narrow, by our tests."], "structure": {"cell": {"a": 5.124, "c": 6.583}, "sites": [["Li", "4d", 0, 0.5, 0.25], ["Ca", "2a", 0, 0, 0], ["Ge", "2b", 0, 0, 0.5], ["O", "8i", 0.2019, 0.2019, 0.3508]], "relaxed_in": "r²SCAN", "starting_structure": "a measured one from the Crystallography Open Database", "slab": {"atoms": 56, "thickness_A": 17.9, "surface_cell": {"a": 5.12, "b": 6.58, "gamma": 90.0}}}, "values": {"surface_energy_J_per_m2": 1.14, "ionisation_energy_eV": 8.01, "electron_affinity_eV": 2.92, "ionisation_energy_hse06_eV": 8.83, "electron_affinity_hse06_eV": 2.65, "gap_at_face_eV": 4.21, "filled_surface_states_above_valence_top_eV": 0.7, "empty_surface_states_below_conduction_bottom_eV": 0.18, "tensile_surface_stress_averaged_over_directions_N_per_m": 0.4, "outer_atoms_move_out_from_slab_middle_A": {"O": -0.07}}, "ground_state": {"method": "r²SCAN", "program": "dft", "energy_above_hull_meV_per_atom": 0, "magnetic_order": "none"}, "run_times": {"this_property": ["The learned potential PET-OMat, first guess at the structure, which DFT may not use (8 atoms): 9 s on 4 vCPUs (Intel Xeon).", "The learned potential PET-OMat, screening and relaxations of candidate slabs, 3 runs (at most 128 atoms): from 63 s (1 face) to 12 min (13 faces) on 16 vCPUs, summing to 14 min.", "r²SCAN relaxation in a fixed cell, 2 runs (16 k-points, cell with vacuum): 28 s (32 atoms, 5 steps) and 92 s (48 atoms, 4 steps) on 4 vCPUs.", "r²SCAN relaxation in a fixed cell (48 atoms, 8 k-points, cell with vacuum, 7 steps): 53 s on 16 vCPUs (AMD EPYC).", "r²SCAN single point, 6 runs: from 4 s (8 atoms, 128 k-points) to 69 s (48 atoms, 12 k-points, cell with vacuum) on 4 vCPUs, summing to 2.6 min.", "r²SCAN single point with band energies, 3 runs (cell with vacuum): from 34 s (48 atoms, 16 k-points, bands at 28 k-points) to 94 s (80 atoms, 12 k-points, bands at 22 k-points) on 16 vCPUs (AMD EPYC), summing to 2.7 min.", "r²SCAN single point with band energies (8 atoms, 75 k-points, bands at 1 k-point): 4 s on 4 vCPUs (Intel Xeon).", "HSE06 single point with band energies (8 atoms, 75 k-points, bands at 3 k-points): 9 s on 16 vCPUs (AMD EPYC).", "r²SCAN single point, 4 runs (cell with vacuum): from 18 s (32 atoms, 9 k-points) to 43 s (40 atoms, 16 k-points) on 4 vCPUs, summing to 2.0 min.", "r²SCAN single point, 2 runs (cell with vacuum): 19 s (56 atoms, 16 k-points) and 29 s (80 atoms, 12 k-points) on 16 vCPUs (AMD EPYC).", "HSE06 single point, 3 runs (cell with vacuum): from 23 s (32 atoms, 9 k-points) to 60 s (48 atoms, 6 k-points) on 16 vCPUs (AMD EPYC), summing to 2.0 min.", "r²SCAN relaxation in a fixed cell, 3 runs (cell with vacuum): from 19 s (40 atoms, 12 k-points, 5 steps) to 39 s (80 atoms, 8 k-points, 7 steps) on 16 vCPUs (AMD EPYC), summing to 78 s.", "r²SCAN single point with band energies (8 atoms, 5×5×5 k-mesh, bands at 1 k-point): 4 s on 4 vCPUs (Intel Xeon 6975P-C).", "Together these used 6.2 vCPU-hours.", "These runs were for 3 cuts of its faces together."]}}